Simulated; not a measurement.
{"formula": "Sr3Ni2As4", "space_group": "C2/m", "property": "relaxed structure and formation energy", "method": {"name": "r²SCAN", "program": "dft", "known_error": "On compounds other than oxides and halides in our tests, it missed measured formation enthalpies by 0.06 eV per atom and volumes by 1.6% on average. Its competing phases and elements may have used any of our builds. Put on one zero, their energies agreed within 0.13 meV per atom in nine of ten, but about one magnetic run in fifty ended in another state."}, "notes": ["A learned potential took the relaxation's first steps, and DFT finished it. No distortion of lower symmetry was looked for, except any that an order of spins or orbitals brings, so the crystal may be unstable against one.", "The hull is built from a list of measured and predicted phases of these elements, in the same method. Most of those were relaxed by a learned potential and then loosely by DFT, which in a few left the potential's cell as it was.", "In our tests the cohesive energies of 22 transition metals missed by 0.4 eV per atom on average, and a compound carries its elements' errors in proportion.", "The states at the Fermi level are averaged over about 0.1 eV.", "A label such as Sr1 counts that element's sites, in the structure's order.", "Our list of phases has no other structure of this formula, so none was compared."], "values": {"formation_energy_eV_per_atom": -0.915, "energy_above_hull_meV_per_atom": 64, "cohesive_energy_eV_per_atom": 3.82, "band_gap_eV": 0.0, "states_at_fermi_level_per_eV_per_atom": 0.43, "unenhanced_sommerfeld_coefficient_mJ_per_K2_per_mol_of_atoms": 1.01, "density_g_per_cm3": 5.56, "volume_Å3_per_atom": 22.54, "magnetic_order": "none", "dimensions_of_bonding": 3, "is_polar": false, "nearest_neighbours_Å": {"Ni–As": 2.25, "Sr–Ni": 3.14, "Sr–As": 3.16}, "neighbours": {"Sr1": "8 As (2 at 3.16, 4 at 3.26 and 2 at 3.38 Å) and 4 Ni at 3.33 Å", "Sr2": "4 Ni (1 at 3.14, 1 at 3.17 and 2 at 3.40 Å) and 8 As at 3.20 to 3.44 Å", "Ni": "3 As (1 at 2.25 and 2 at 2.32 Å) and 6 Sr at 3.14 to 3.40 Å [NiAs₃ trigonal plane]", "As1": "2 Ni at 2.32 Å (132° apart), 1 As at 2.72 Å and 6 Sr at 3.16 to 3.33 Å", "As2": "1 Ni at 2.25 Å, 2 As at 2.61 Å and 6 Sr at 3.26 to 3.44 Å"}, "lowest_mixture_of_other_formulas": [{"formula": "SrNi2As2", "space_group": "I4/mmm", "share_of_atoms": 0.556, "formation_energy_eV_per_atom": -0.729, "structure_is_from": "the Materials Project"}, {"formula": "SrAs", "space_group": "P-62m", "share_of_atoms": 0.444, "formation_energy_eV_per_atom": -1.291, "structure_is_from": "the Materials Project"}], "energy_above_that_mixture_meV_per_atom": 64}, "structure": {"cell": {"a": 11.473, "b": 4.236, "c": 8.394, "beta": 95.92}, "sites": [["Sr", "2a", 0, 0, 0], ["Sr", "4i", 0.3418, 0, 0.3372], ["Ni", "4i", 0.3913, 0, 0.716], ["As", "4i", 0.0668, 0, 0.3753], ["As", "4i", 0.2847, 0, 0.927]], "relaxed_in": "r²SCAN", "before_relaxation": {"source": "a calculated one from the Alexandria database", "space_group": "C2/m", "cell": {"a": 11.506, "b": 4.297, "c": 8.429, "beta": 95.99}, "sites": [["Sr", "2a", 0, 0, 0], ["Sr", "4i", 0.3413, 0, 0.3368], ["Ni", "4i", 0.3911, 0, 0.7151], ["As", "4i", 0.0658, 0, 0.3749], ["As", "4i", 0.2834, 0, 0.9294]]}}, "notes_on_the_results": {"notes": ["Through its 8 As, Sr1 shares faces with 6 Sr, edges with 6 Sr and 4 Ni, and corners with 8 Sr and 2 Ni. Through its 8 As, Sr2 shares faces with 6 Sr, edges with 6 Sr and 4 Ni, and corners with 8 Sr and 5 Ni. Through its 3 As, Ni shares edges with 6 Sr, and corners with 6 Sr and 2 Ni (Ni–As–Ni 132°).", "The formation energy is relative to fcc Sr (ferromagnetic in r²SCAN, unlike the real metal; the moments lower that metal by about 8 meV per Sr atom), ferromagnetic fcc Ni and black As (not its usual form).", "No lower state came from starting with parallel or opposed spins."]}, "run_times": {"relaxation_and_ground_state": ["The learned potential PET-OMat, first guess at the structure, which DFT may not use (9 atoms): 11 s on 4 vCPUs (AMD EPYC).", "r²SCAN single point, 3 runs (9 atoms): from 12 s (48 k-points, spin-polarised) to 15 s (162 k-points, light settings) on 4 vCPUs (AMD EPYC), summing to 40 s.", "r²SCAN single point, 9 runs: from 10 s (9 atoms, 450 k-points) to 22 s (18 atoms, 96 k-points, spin-polarised, light settings) on 16 vCPUs (AMD EPYC), summing to 2.1 min.", "r²SCAN relaxation (9 atoms, 200 k-points, 6 steps): 13 s on 16 vCPUs (AMD EPYC).", "r²SCAN single point with band energies (9 atoms, 240 k-points, bands at 315 k-points): 23 s on 16 vCPUs (AMD EPYC).", "Together these used 46 vCPU-minutes."]}}